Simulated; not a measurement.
{"property": "core-level binding energies and their shifts (XPS)", "surface": "amorphous Al₂O₃ with 7.2 OH per nm²", "species": "Hthd (2,2,6,6-tetramethyl-3,5-heptanedione (enol)), adsorbed whole. 1 of its O is bonded to 1 Al of the surface. It donates 1 hydrogen bond and accepts 1 hydrogen bond.", "structure_from": "r²SCAN+rVV10 in our DFT code relaxed it, after a search with a learned potential. It's the lowest structure found in which the adsorbate stays whole, and its reactions, which may lead lower, weren't searched for. In that functional it lies at -1.48 eV from the clean slab and the free adsorbate.", "series": ["Core levels after adsorption of the β-diketones on amorphous Al₂O₃ with 7.2 OH per nm², changing the end groups", "Core levels after adsorption of Hthd on hydroxylated amorphous oxides, changing the oxide"], "slab": "The slab was cut from a glass that the learned potential PET-MAD-S 1.6 quenched from the melt, and that r²SCAN+rVV10 relaxed to zero stress. Its lower part is held, and carries three split water molecules. That potential placed the water, and annealed the slab, and r²SCAN+rVV10 then chose among several forms. The cell holds 2 copies of that patch, and the counts and areas in its description are for one. Here its cell has 72 Al, 124 O, 48 H and 11 C in all, on 2.22 nm², which makes 0.45 of the added species per nm². This is one patch of 1.1 nm² of one glass, whose sites differ from each other and from other patches'. The clean face is metastable, as a rearranged form of a slab of 111 atoms lies about 1.0 eV lower in r²SCAN+rVV10.", "definition": "A binding energy is the energy that takes one electron out of that atom's core shell, with the other electrons relaxed and the nuclei held, as in the main line of an X-ray photoelectron spectrum (XPS). It counts from the clean face's vacuum level, with the substrate's own lines held where they are on the clean face, as spectra are aligned in practice. A measured spectrum counts from the sample's Fermi level, and so lies several eV lower, so it's the distances between the lines here, the substrate's included, that compare with one. A shift is this line less the other, so that a positive one is a higher binding energy. Its initial-state part is the change in the depth of the shell's Kohn–Sham level without a hole, and its final-state part is the rest, which is negative where the hole is better screened. Satellites, multiplets and vibrations are left out.", "method": "Plane-wave PAW DFT in VASP 6.6.1, in r²SCAN, HSE06 and PBEsol, all on that one structure, with a cutoff of 450 eV, real-space projectors, Gaussian smearing of 0.05 eV, the Γ point, and the Coulomb kernel cut off across the vacuum. The PAW files are Al_GW, O, H and C. Each energy is the difference of two self-consistent total energies, with and without the hole (ΔSCF). The hole is spherical and has no spin, and the rest of the core is frozen. The runs have no spin. The electron leaves the slab. Our own classical correction turns the thin slab, with a hole in every cell, into a thick solid with one hole. It treats the hole as a charge in a layered dielectric (after Komsa and Pasquarello, Phys. Rev. Lett. 110, 095505, 2013), whose permittivity is the slab's own answer to a field in r²SCAN. With a hole the bands' fillings are held, with few or no empty bands, so VASP's warnings of too few bands and of their order are expected. The energy is minimised until a step gains under 3 meV, or for at most 16 steps (twice, if those still gain over 30), in PBEsol from the ground state's orbitals, and then in each other functional from the last one's. That aims at the state which grows out of the ground state, though where the hole pulls an empty level down, electrons can drift into it. Charges are Bader's, from critic2, and count the hole's own. They're only a rough guide to a shift, since a hole makes its atom's basin swell, and the border between two atoms of one element moves easily. So a species' gain of Bader electrons overstates what the hole draws from the slab, most of all where its atom is bonded to the surface. A bond here is a distance within about 0.4 Å of the sum of two covalent radii.", "scale": "The calculation gives only differences, so each functional is made to match one measured line of each element, which no shift depends on: O 1s at 539.9 eV in H2O gas (as given by Ozaki et al., 2016); C 1s at 290.84 eV in CH4 gas (as given by Wang and Chong, 2025); Al 2p3/2 at 72.7 eV from the Fermi level in aluminium (as given by Preobrajenski et al., 2021), with HSE06 made to match r²SCAN on AlCl3 gas instead. ", "known_errors": "Our lab check was on OH, water and small molecules on oxides, half of them on TiO₂. r²SCAN missed 14 measured shifts between two lines of one element in one sample by 0.30 eV on average, or 11% of their mean size (HSE06 by 0.31 eV and PBEsol by 0.29 eV), and by 1.1 at most, and had the right sign in 14 of the 14 of 0.2 eV or more. It missed 4 distances between lines of unlike elements by 0.34 eV on average, or 0.16% (HSE06 by 0.26 eV and PBEsol by 0.53 eV), and by 0.5 at most. That met our own marks. It had no case like this one, with such a species on this sort of substrate, so these values' errors may be larger. The scale of Al is set in a metallic crystal, and carries over to other materials less well. On such scales r²SCAN's binding energies of gases were off from measurements by -0.1 to +0.1 eV for Sn, -1.2 to -0.3 eV for Ti, -1.1 to -0.3 eV for Cr, +0.3 to +0.4 eV for Fe and +0.2 to +0.9 eV for Co (at most 0.3%), and no other element was tested. A distance between such a line and another element's has that error too, and shifts between like compounds should be surer. On the molecules by which we chose the PAW files, r²SCAN's shifts differed on average from those of all-electron PySCF, whose whole core relaxes, by 0.03 eV for O (2%; 8 molecules; 0.05 eV in the final-state part alone), 0.05 eV for C (1%; 10 molecules; 0.03 eV in the final-state part alone) and 0.15 eV for Al (6%; 6 molecules; 0.09 eV in the final-state part alone). In tests on a few insulators and semiconductors, a line moved by 0.03 eV on average and 0.16 at most with the holes twice as far apart, at the same coverage (21 holes, in PBEsol); by 0.03 eV on average and 0.10 at most with a thicker slab (9 holes, in PBEsol); by 0.01 eV on average and 0.08 at most with a finer k-mesh (15 holes, in PBEsol); by 0.03 eV on average and 0.13 at most with a cutoff of 600 eV and exact projectors (9 holes, in r²SCAN). Between our thin slabs of one compound, the distance of the substrate's own lines from each other varies by up to about 0.4 eV (0.7 in SrTiO₃). No shift of a surface species from a free molecule was checked against measurements, and such a one also has the error of the face's vacuum level. The lines are for this coverage, and include the field of the species in the other cells. In three PBEsol tests outside metals, a quarter of the coverage moved a line by 0.14 to 0.37 eV, or 14 to 27% of the species' change to the vacuum level. A line also depends on its structure: bonds 0.02 Å shorter moved one molecule's Hf 4f by 0.22 eV.", "substrate": {"about": "Its own lines are of a hole on one atom near the clean slab's middle, which is only 5 Å under its outermost atoms, moved by their initial-state shifts to the mean of that element's atoms there.", "binding_energy_eV": {"Al 2p3/2": {"r²SCAN": 79.2, "HSE06": 79.16, "PBEsol": 78.93}, "O 1s": {"r²SCAN": 536.03, "HSE06": 535.99, "PBEsol": 536.04}}, "standard_deviation_of_those_atoms'_levels_in_r²SCAN_eV": {"Al": 0.38, "O": 0.44}, "electronic_permittivity_in_the_slab's_middle_in_r²SCAN": 2.8, "change_of_the_vacuum_level_from_the_clean_face's_in_r²SCAN_eV": -0.58}, "lines": [{"line": "O 1s", "atom": "O1", "which_is": "O in Hthd, bonded to C, and to Al of the surface", "atoms_like_it_with_itself": 1, "bond_lengths_ang": {"C": [1.26], "surface Al": [1.89]}, "hydrogen_bonds": ["accepted from O, 2.04 Å from the H"], "height_over_the_clean_face's_outermost_heavy_atom_ang": -0.1, "binding_energy_eV": {"r²SCAN": 537.56, "HSE06": 537.53, "PBEsol": 537.58}, "shifts": [{"from": "the substrate's own line", "eV": {"r²SCAN": 1.53, "HSE06": 1.54, "PBEsol": 1.54}, "initial-state_part_in_r²SCAN_eV": 1.58, "final-state_part_in_r²SCAN_eV": -0.05}, {"from": "free Hthd's O bonded to C", "eV": {"r²SCAN": 0.6, "HSE06": 0.61, "PBEsol": 0.5}, "initial-state_part_in_r²SCAN_eV": 1.29, "final-state_part_in_r²SCAN_eV": -0.69}], "in_r²SCAN": {"bader_charge_without_and_with_the_hole_e": [-1.32, -0.79], "species'_gain_of_bader_electrons_with_the_hole": 0.11, "correction_for_the_hole's_images_already_included_eV": 1.87}}, {"line": "C 1s", "atom": "C2", "which_is": "C in Hthd, bonded to O and 2 C", "atoms_like_it_with_itself": 2, "bond_lengths_ang": {"O": [1.31], "C": [1.38, 1.51]}, "height_over_the_clean_face's_outermost_heavy_atom_ang": 1.0, "rerun": "So r²SCAN and HSE06 were run again from r²SCAN's own ground state, which stops sooner, with less of that transfer, and those are the values here. Where a transfer is real, the first value may be the better one. PBEsol's correction for the images takes the new dipole too. At first r²SCAN gave 292.50 eV.", "doubt": "Its energy was slow to settle, probably as electrons drifted into a level that the hole pulls down. So every functional's value may include some or all of that transfer, and a measured line may be split, or lie higher. ", "binding_energy_eV": {"r²SCAN": 292.64, "HSE06": 292.85, "PBEsol": 292.54}, "shifts": [{"from": "free Hthd's C bonded to O and 2 C (the mean of 2 such atoms, at 292.26 eV in r²SCAN, which lie from 292.21 to 292.31)", "eV": {"r²SCAN": 0.38, "HSE06": 0.4, "PBEsol": 0.28}, "initial-state_part_in_r²SCAN_eV": 1.27, "final-state_part_in_r²SCAN_eV": -0.89}], "in_r²SCAN": {"bader_charge_without_and_with_the_hole_e": [0.59, -0.46], "species'_gain_of_bader_electrons_with_the_hole": 0.13, "range_of_the_like_atoms'_initial-state_shifts_from_this_one_eV": [0.0, 0.1], "correction_for_the_hole's_images_already_included_eV": 1.91}}, {"line": "O 1s", "atom": "O3", "which_is": "O in Hthd, bonded to H and C", "atoms_like_it_with_itself": 1, "bond_lengths_ang": {"H": [1.0], "C": [1.31]}, "hydrogen_bonds": ["accepted from O, 1.96 Å from the H", "donated to O, 1.74 Å from the H", "donated to O, 2.04 Å from the H"], "height_over_the_clean_face's_outermost_heavy_atom_ang": -0.3, "binding_energy_eV": {"r²SCAN": 538.92, "HSE06": 538.9, "PBEsol": 538.86}, "shifts": [{"from": "the substrate's own line", "eV": {"r²SCAN": 2.89, "HSE06": 2.91, "PBEsol": 2.82}, "initial-state_part_in_r²SCAN_eV": 2.64, "final-state_part_in_r²SCAN_eV": 0.25}, {"from": "free Hthd's O bonded to H and C", "eV": {"r²SCAN": 0.61, "HSE06": 0.62, "PBEsol": 0.52}, "initial-state_part_in_r²SCAN_eV": 1.44, "final-state_part_in_r²SCAN_eV": -0.83}], "in_r²SCAN": {"bader_charge_without_and_with_the_hole_e": [-1.23, -0.76], "species'_gain_of_bader_electrons_with_the_hole": 0.11, "correction_for_the_hole's_images_already_included_eV": 1.85}}, {"line": "C 1s", "atom": "C4", "which_is": "C in Hthd, bonded to 3 H and C", "atoms_like_it_with_itself": 6, "bond_lengths_ang": {"H": [1.09, 1.09, 1.09], "C": [1.54]}, "height_over_the_clean_face's_outermost_heavy_atom_ang": 1.1, "binding_energy_eV": {"r²SCAN": 290.08, "HSE06": 290.11, "PBEsol": 290.04}, "shifts": [{"from": "free Hthd's C bonded to 3 H and C (the mean of 6 such atoms, at 290.37 eV in r²SCAN, which lie from 290.15 to 290.46)", "eV": {"r²SCAN": -0.29, "HSE06": -0.28, "PBEsol": -0.35}, "initial-state_part_in_r²SCAN_eV": 0.5, "final-state_part_in_r²SCAN_eV": -0.79}], "in_r²SCAN": {"bader_charge_without_and_with_the_hole_e": [-0.04, -1.11], "species'_gain_of_bader_electrons_with_the_hole": 0.06, "range_of_the_like_atoms'_initial-state_shifts_from_this_one_eV": [-0.29, 0.25], "correction_for_the_hole's_images_already_included_eV": 1.91}}, {"line": "C 1s", "atom": "C5", "which_is": "C in Hthd, bonded to 4 C", "atoms_like_it_with_itself": 2, "bond_lengths_ang": {"C": [1.52, 1.53, 1.54, 1.54]}, "height_over_the_clean_face's_outermost_heavy_atom_ang": 1.9, "binding_energy_eV": {"r²SCAN": 290.78, "HSE06": 290.91, "PBEsol": 290.85}, "shifts": [{"from": "free Hthd's C bonded to 4 C (the one at 290.72 eV in r²SCAN, 1.53, 1.53, 1.54 and 1.54 Å from its heavy neighbours)", "eV": {"r²SCAN": 0.06, "HSE06": 0.08, "PBEsol": 0.0}, "initial-state_part_in_r²SCAN_eV": 0.71, "final-state_part_in_r²SCAN_eV": -0.65}], "in_r²SCAN": {"bader_charge_without_and_with_the_hole_e": [0.07, -1.01], "species'_gain_of_bader_electrons_with_the_hole": 0.07, "range_of_the_like_atoms'_initial-state_shifts_from_this_one_eV": [0.0, 0.25], "correction_for_the_hole's_images_already_included_eV": 1.96}}, {"line": "C 1s", "atom": "C6", "which_is": "C in Hthd, bonded to H and 2 C", "atoms_like_it_with_itself": 1, "bond_lengths_ang": {"H": [1.08], "C": [1.38, 1.42]}, "height_over_the_clean_face's_outermost_heavy_atom_ang": 1.6, "binding_energy_eV": {"r²SCAN": 290.05, "HSE06": 290.09, "PBEsol": 290.08}, "shifts": [{"from": "free Hthd's C bonded to H and 2 C", "eV": {"r²SCAN": 0.33, "HSE06": 0.35, "PBEsol": 0.25}, "initial-state_part_in_r²SCAN_eV": 1.03, "final-state_part_in_r²SCAN_eV": -0.7}], "in_r²SCAN": {"bader_charge_without_and_with_the_hole_e": [0.02, -1.28], "species'_gain_of_bader_electrons_with_the_hole": 0.09, "correction_for_the_hole's_images_already_included_eV": 1.92}}, {"line": "Al 2p3/2", "atom": "Al7", "which_is": "surface Al bonded to 5 O, and to O of the species", "atoms_like_it_with_itself": 1, "bond_lengths_ang": {"O": [1.82, 1.85, 1.94, 1.95, 2.24], "species O": [1.89]}, "height_over_the_clean_face's_outermost_heavy_atom_ang": -1.8, "binding_energy_eV": {"r²SCAN": 80.04, "HSE06": 80.01, "PBEsol": 79.75}, "shifts": [{"from": "the substrate's own line", "eV": {"r²SCAN": 0.84, "HSE06": 0.86, "PBEsol": 0.82}, "initial-state_part_in_r²SCAN_eV": 0.73, "final-state_part_in_r²SCAN_eV": 0.11}], "in_r²SCAN": {"bader_charge_without_and_with_the_hole_e": [2.53, 2.99], "correction_for_the_hole's_images_already_included_eV": 1.71}}], "agreement_of_the_functionals": {"shifts_whose_sign_they_agree_on": 8, "shifts_whose_sign_they_disagree_on": 0, "other_shifts_within_0.1_eV_of_zero_in_one_or_more": 1, "their_mean_span": "0.08 eV, or 9% of the shifts' mean size"}, "clean_face's_top_atoms'_binding_energies_in_r²SCAN_eV": ["O bonded to H and 2 Al, 1.3 Å deep: 537.32", "O bonded to H and 2 Al, 2.4 Å deep: 537.54", "Al bonded to 5 O, 1.4 Å deep: 79.40", "Al bonded to 5 O, 3.2 Å deep: 79.84", "O bonded to H and Al, 0.0 Å deep: 536.31", "O bonded to H and Al, 0.5 Å deep: 537.19", "O bonded to H and 3 Al, 2.9 Å deep: 537.35", "Al bonded to 6 O, 2.8 Å deep: 79.67", "O bonded to 3 Al, 2.8 Å deep: 535.97", "O bonded to 3 Al, 2.8 Å deep: 536.76", "Al bonded to 4 O, 3.0 Å deep: 79.31", "O bonded to 2 Al, 2.5 Å deep: 535.84"], "structure": {"about": "In Å, with z along the outward normal. The atoms with lines are numbered, and the rest of the species and the slab's nearest atoms follow.", "cell_ang": [[14.947, 0.0, 0.0], [-0.473, 14.837, 0.0], [0.0, 0.0, 26.0]], "atoms": ["O1 0.00 0.00 0.00", "C2 -0.20 2.65 1.06", "O3 -0.61 2.65 -0.19", "C4 0.79 4.88 1.13", "C5 1.13 -0.85 1.93", "C6 0.35 1.57 1.70", "Al7 -0.41 -0.63 -1.73", "C 0.14 -2.01 2.06", "C 2.36 -1.27 1.11", "C 1.59 -0.43 3.32", "C 0.46 0.27 1.15", "C -0.36 4.02 1.69", "C -0.29 3.98 3.21", "C -1.70 4.63 1.25", "H -0.70 -1.73 2.71", "H 0.64 -2.87 2.52", "H -0.26 -2.31 1.10", "H 3.09 -0.46 1.02", "H 2.09 -1.58 0.10", "H 2.85 -2.12 1.60", "H 0.76 -0.11 3.95", "H 2.33 0.37 3.29", "H 2.06 -1.29 3.81", "H 0.68 1.72 2.71", "H -0.31 1.87 -0.74", "H 0.78 4.89 0.04", "H 0.70 5.90 1.49", "H 1.76 4.48 1.46", "H -0.46 4.98 3.60", "H -1.04 3.32 3.64", "H 0.70 3.65 3.57", "H -1.79 5.64 1.67", "H -2.55 4.04 1.60", "H -1.75 4.72 0.17", "O 0.00 1.17 -2.30", "O -2.20 -0.33 -1.80", "O -0.51 -2.42 -1.27", "O 1.43 -0.89 -2.34", "H -2.54 2.56 -0.49", "H 0.27 -2.86 -0.88", "O -0.89 -1.58 -3.70", "H -2.42 6.36 -1.34", "H 4.63 1.25 0.08", "O 1.62 -4.01 -0.45", "H 3.12 6.32 0.34", "O 4.92 0.56 -0.52", "O 1.66 4.21 -2.42", "Al 1.65 0.76 -2.89", "Al -0.98 2.07 -3.49", "O 2.82 7.18 0.07", "O -3.37 2.20 -0.84", "Al -2.69 -1.14 -3.41", "O -1.35 3.73 -2.75", "Al -1.08 -3.27 -2.80", "H 1.46 -4.62 0.27", "O -2.44 6.39 -2.31", "H 2.29 5.56 -2.57", "O 3.36 -2.96 -2.43"]}, "run_times": ["the ground state of a slab in VASP, in PBEsol and then r²SCAN and then HSE06, with its answer to a field (255 atoms): 4,223 s on 16 vCPUs (AMD EPYC).", "a core hole of a slab in VASP, in PBEsol and then r²SCAN and then HSE06, 7 runs (255 atoms): 2,279 to 7,333 s each on 16 vCPUs (AMD EPYC, Intel Xeon).", "a core hole of a slab in VASP, in r²SCAN and then HSE06 (255 atoms): 4,369 s on 16 vCPUs (AMD EPYC)."]}